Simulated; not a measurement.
{"title": "H* + H* → H₂(g), at the two atoms of one dimer (Si–H and Ge–H) on Si₀.₇₅Ge₀.₂₅(001)-2×1, strained to the lattice of Si (−1.0%)", "sort": "recombinative desorption", "process": "epitaxy on Si₀.₇₅Ge₀.₂₅ from the vapour, or its doping, pretreatment or contamination", "equation": "H* + H* → H₂(g)", "surface": "Si₀.₇₅Ge₀.₂₅(001)-2×1, strained to the lattice of Si (−1.0%): rows of dimers, eight to a cell. It is clean but for the reacting site. The site is the two atoms of one dimer (Si and Ge), which each bear H. In the equation, * marks a group on the surface.", "series": [{"series": "recombinative desorption, as the crystal changes (reaction: H* + H* → H₂(g); face: (001)-2×1; cover of the other sites: none; strain: that of growth on Si; at the two atoms of one dimer (Si–H and Ge–H))", "what_changes": "the crystal", "here": "Si₀.₇₅Ge₀.₂₅"}, {"series": "recombinative desorption, as the site's atoms change (reaction: H* + H* → H₂(g); crystal: Si₀.₇₅Ge₀.₂₅; face: (001)-2×1; cover of the other sites: none; site: the two atoms of one dimer; strain: that of growth on Si)", "what_changes": "the site's atoms", "here": "at the two atoms of one dimer (Si–H and Ge–H)"}, {"series": "recombinative desorption, as the reaction changes (crystal: Si₀.₇₅Ge₀.₂₅; face: (001)-2×1; cover of the other sites: none; site: the two atoms of one dimer; site's atoms: Si and Ge; strain: that of growth on Si)", "what_changes": "the reaction", "here": "H* + H* → H₂(g), at the two atoms of one dimer (Si–H and Ge–H)"}, {"series": "recombinative desorption, as the cover of the other sites changes (reaction: H* + H* → H₂(g); crystal: Si₀.₇₅Ge₀.₂₅; face: (001)-2×1; strain: that of growth on Si; at the two atoms of one dimer (Si–H and Ge–H))", "what_changes": "the cover of the other sites", "here": "none"}, {"series": "recombinative desorption, as the site changes (reaction: H* + H* → H₂(g); crystal: Si₀.₇₅Ge₀.₂₅; face: (001)-2×1; cover of the other sites: none; site's atoms: Si and Ge; strain: that of growth on Si)", "what_changes": "the site", "here": "at the two atoms of one dimer (Si–H and Ge–H)"}], "method": {"slab": "The slab has 7 atomic layers, and was built, before its strain, at the weighted mean of the r²SCAN+rVV10 lattice constants of Si and Ge. Its atoms are in one fixed random arrangement, apart from the site's, and other arrangements would give other values. Its lowest two layers are held, as is the underside's ending of H. The top's reconstruction and cover were chosen, and weren't tested against others. For this record DFT relaxed all but the 64 held atoms of the slab's 146 (Ge₂₈Si₈₄H₃₄), in a periodic cell of 15.37 by 15.37 Å at 90° (2.36 nm²) that is 22.5 Å high.", "dft": "Plane-wave PAW DFT in our DFT code, with a cutoff of 510 eV (around which the plane waves fade out), the single k-point (0.25, 0.25), Gaussian smearing of 0.02 eV and a dipole correction. Each gas is one molecule in a box, at the same cutoff. Structures were converged on r²SCAN+rVV10's own forces, to 0.03 eV/Å unless a doubt says otherwise, by our optimiser, in which a learned potential only chooses the next point. Each energy is then a single point with a search for lower electronic states, magnetic ones included. The values in HSE06-D3(BJ), rev-vdW-DF2 and RPBE are such single points on r²SCAN+rVV10's structures, and not those methods' own minima or saddles. RPBE has no dispersion term, so can put a state that dispersion binds, as it does a large adsorbed molecule, far too high.", "search": "Paths were searched with the potential PET-MAD (PET-MAD-S 1.6, learned from r²SCAN without spin), with D3(BJ) added. From 3 choices of reacting atoms it relaxed 189 poses with the bonds half made, tried to climb from 4 of them to saddles, and drove the bonds from 20 other starts, and found 24 paths, repeats included. 2 of the lowest paths were then tried in DFT. The record gives one that runs downhill from the gas if there is one, and otherwise the lowest, preferring those without side reactions. Each saddle has a negative curvature in DFT, and was followed down on both sides. A lower path, or another reaction altogether, may exist.", "zero_point_terms": "They are harmonic, from the vibrations of 8 atoms at and around the reacting bonds, with all the others held. Each is for r²SCAN+rVV10's own states, and needn't suit a method whose value is between others."}, "known_errors": ["This sort of step missed our check against measurements. Against 6 measured barriers to the desorption of H₂ from Si, Ge and diamond, and of HCl and HBr from Ge, with zero-point terms added and the lowest of our mechanisms for each, r²SCAN+rVV10 was off by 0.33 eV on average (15% of their mean size), and too high in 4. On the same structures the error was 0.34 eV (15%) in HSE06-D3(BJ), 0.43 eV (19%) in rev-vdW-DF2, 0.49 eV (21%) in RPBE. Of 8 differences over 0.3 eV between those cases, r²SCAN+rVV10 had the right sign in 8, and was off by 0.63 eV (39%) on average. Most of the references rest on desorption peaks with an assumed prefactor, and are uncertain by about 15%. The largest misses, on diamond, are each for one mechanism. ", "In 94 random steps of this kind, a second search with two to four times the tries found a path more than 0.1 eV lower, or one with no barrier, in 6, where barriers averaged 1.0 eV. Six slower ones hadn't ended, and neither search can find a mechanism that wasn't among its routes.", "On our structures, mostly of non-metals, VASP's single points repeated 133 of r²SCAN+rVV10's barriers to 0.008 eV on average (1% of their mean size), and 159 reaction energies to 0.012 eV (1%). A finer k-mesh moved such values by under 0.01 eV on average (under 1%), and by 0.17 eV at most.", "Energies are electronic ones, extrapolated to no smearing, with no zero-point, thermal or entropy terms and no spin–orbit coupling. They hold for this slab and coverage, and the slab's size wasn't varied for this case."], "doubts": ["Some of these results are doubtful; see the notes after them."], "reacting_bonds": {"site_and_mechanism": "the two groups join and leave", "bonds_to_form": ["H145–H146"], "bonds_to_break": ["Si11–H145", "Ge12–H146"], "pairs_that_the_search_drew_together": ["Ge12–H145"]}, "outcome": "One saddle was found on the path.", "values": [{"quantity": "barrier", "definition": "The energy of the saddle less that of the surface before the step. The path itself starts 0.84 eV above the latter, and no barrier between those two was calculated.", "eV": {"r²SCAN+rVV10": 2.02, "HSE06-D3(BJ)": 2.01, "rev-vdW-DF2": 1.8, "RPBE": 1.81}, "agreement": "The slab's 3 methods with dispersion span 0.22 eV, or 11% of r²SCAN+rVV10's value.", "zero_point_term_to_add_eV": {"r²SCAN+rVV10": -0.1}}, {"quantity": "reverse barrier", "definition": "The energy of the saddle less that of the path's end.", "eV": {"r²SCAN+rVV10": 0.49, "HSE06-D3(BJ)": 0.56, "rev-vdW-DF2": 0.61, "RPBE": 0.67}, "agreement": "The slab's 3 methods with dispersion span 0.12 eV, or 24% of r²SCAN+rVV10's value.", "zero_point_term_to_add_eV": {"r²SCAN+rVV10": 0.01}}, {"quantity": "reaction energy", "definition": "The energy of the products apart less that of the surface before the step. It's negative where the step releases energy. The surface after is the lowest of 3 relaxed forms.", "eV": {"r²SCAN+rVV10": 1.59, "HSE06-D3(BJ)": 1.55, "rev-vdW-DF2": 1.25, "RPBE": 1.1}, "agreement": "The slab's 3 methods with dispersion agree on the sign, and span 0.34 eV, or 21% of r²SCAN+rVV10's value. RPBE, without dispersion, has the same sign as r²SCAN+rVV10.", "zero_point_term_to_add_eV": {"r²SCAN+rVV10": -0.15}}, {"quantity": "reaction energy before anything leaves", "definition": "The energy of the path's end less that of the surface before the step.", "eV": {"r²SCAN+rVV10": 1.53, "HSE06-D3(BJ)": 1.45, "rev-vdW-DF2": 1.19, "RPBE": 1.13}, "agreement": "The slab's 3 methods with dispersion agree on the sign, and span 0.34 eV, or 22% of r²SCAN+rVV10's value. RPBE, without dispersion, has the same sign as r²SCAN+rVV10.", "zero_point_term_to_add_eV": {"r²SCAN+rVV10": -0.1}}, {"quantity": "desorption energy of what leaves", "definition": "The energy of the products apart less that of the path's end. It includes the surface's relaxation afterwards, and no barrier to it was searched for.", "eV": {"r²SCAN+rVV10": 0.06, "HSE06-D3(BJ)": 0.11, "rev-vdW-DF2": 0.06, "RPBE": -0.03}, "agreement": "The slab's 3 methods with dispersion agree on the sign, and span 0.05 eV.", "zero_point_term_to_add_eV": {"r²SCAN+rVV10": -0.05}}], "rate_constants": {"about": "log₁₀ of rates in s⁻¹ over one saddle at one site, by harmonic transition-state theory. Each takes its method's energies, and r²SCAN+rVV10's quantum vibrations of the atoms that the zero-point terms cover, with those under 50 cm⁻¹ raised to that. The spread is that of the methods with dispersion. It isn't the whole error, since tunnelling, other paths, anharmonic motion and the other atoms' entropy are left out. None is given where a barrier is too low for the theory, or from a molecule that the method binds by under 3kT. They haven't been checked against measurements, and aren't rates of growth or etching.", "tables": [{"of": "From the surface before the step over the saddle.", "rates": [{"celsius": 400, "log10_per_second": {"r²SCAN+rVV10": -1.1, "HSE06-D3(BJ)": -1.0, "rev-vdW-DF2": 0.6, "RPBE": 0.5}, "spread_in_decades": 1.7}, {"celsius": 600, "log10_per_second": {"r²SCAN+rVV10": 2.3, "HSE06-D3(BJ)": 2.3, "rev-vdW-DF2": 3.6, "RPBE": 3.5}, "spread_in_decades": 1.3}, {"celsius": 800, "log10_per_second": {"r²SCAN+rVV10": 4.4, "HSE06-D3(BJ)": 4.5, "rev-vdW-DF2": 5.4, "RPBE": 5.4}, "spread_in_decades": 1.0}, {"celsius": 1000, "log10_per_second": {"r²SCAN+rVV10": 5.9, "HSE06-D3(BJ)": 5.9, "rev-vdW-DF2": 6.7, "RPBE": 6.7}, "spread_in_decades": 0.8}]}]}, "notes": ["HSE06-D3(BJ)'s values are less sure, since the program warned of the surface before the step, the saddle, the path's end and the surface after the step (dispersion reference change)."], "states": {"about": "All of these are r²SCAN+rVV10's, unless a key names another method. An atom's number is its place in the cell, and a bonded neighbour is any atom within about 1.3 times the sum of the covalent radii, which at a saddle can be a mere contact. Energies count from the surface before the step, with any arriving gas far away. An imaginary wavenumber is from DFT's curvature along a direction that the optimiser's model gave, so its size is a lower limit. Stiff vibrations are the harmonic ones above 1300 cm⁻¹, of the atoms around the reacting bonds alone. Bader's charges are left out where their basins were doubtful, and on a slab with covalent bonds between like atoms, where their signs can mislead. Löwdin's are on another scale, and are too positive by the electrons that their orbitals miss, as their mean shows. A slab's gap and edges are those of the whole thin slab at its k-points, surface states and underside included, so they aren't the material's own. Those points omit Γ, so they can overstate even the slab's gap, and serve only to compare states. Where a molecule has no bound empty level, its LUMO is a state of its box. The dipole is the whole cell's, and is positive where its positive end is on top.", "in_order": [{"state": "the surface before the step", "is": "a minimum", "energy_eV": 0.0, "lengths_Å": {"H145–H146": 3.57, "Si11–H145": 1.49, "Ge12–H146": 1.53, "Ge12–H145": 3.24}, "stiff_vibrations_per_cm": [2076, 2166], "bonded_neighbours_Å": {"Si11": "H145 1.49, Si27 2.34, Ge23 2.39, Ge12 2.43", "Ge12": "H146 1.53, Si28 2.40, Si24 2.40, Si11 2.43", "H145": "Si11 1.49", "H146": "Ge12 1.53"}, "loewdin_charges_e": {"Si11": 0.2, "Ge12": 0.05, "H145": -0.04, "H146": -0.01, "mean of all atoms": 0.04}, "gap_eV": {"r²SCAN+rVV10": 0.73, "HSE06-D3(BJ)": 1.11}, "band_edges_from_the_vacuum_eV": {"r²SCAN+rVV10": {"highest_filled": -5.3, "lowest_empty": -4.57}, "HSE06-D3(BJ)": {"highest_filled": -5.46, "lowest_empty": -4.35}}, "dipole_e_Å": -0.21}, {"state": "the path's start", "is": "a minimum", "energy_eV": 0.84, "lengths_Å": {"H145–H146": 2.33, "Si11–H145": 1.49, "Ge12–H146": 1.79, "Ge12–H145": 4.07}, "other_bonds_since_the_reactants": "Si11–H146 formed, and Si11–Ge12 parted"}, {"state": "the saddle", "is": "a saddle", "energy_eV": 2.02, "lengths_Å": {"H145–H146": 1.04, "Si11–H145": 1.63, "Ge12–H146": 2.08, "Ge12–H145": 3.07}, "angles_deg": {"Si11–H145–H146": 73, "Ge12–H146–H145": 157}, "imaginary_wavenumber_per_cm": 957, "stiff_vibrations_per_cm": [1540, 1774], "bonded_neighbours_Å": {"Si11": "H145 1.63, H146 1.67, Si27 2.33, Ge23 2.38, Ge12 2.60", "Ge12": "Si28 2.45, Si24 2.46, Si11 2.60", "H145": "Si11 1.63", "H146": "Si11 1.67"}, "loewdin_charges_e": {"Si11": 0.24, "Ge12": -0.19, "H145": 0.05, "H146": 0.15, "mean of all atoms": 0.04}, "gap_eV": {"r²SCAN+rVV10": 0.75, "HSE06-D3(BJ)": 1.13}, "dipole_e_Å": -0.17}, {"state": "the path's end", "is": "a minimum", "energy_eV": 1.53, "lengths_Å": {"H145–H146": 0.75, "Si11–H145": 2.92, "Ge12–H146": 3.75, "Ge12–H145": 4.24}, "stiff_vibrations_per_cm": [4352], "bonded_neighbours_Å": {"Si11": "Si27 2.32, Ge23 2.35, Ge12 2.44", "Ge12": "Si11 2.44, Si28 2.46, Si24 2.47", "H145": "H146 0.75", "H146": "H145 0.75"}, "loewdin_charges_e": {"Si11": 0.29, "Ge12": -0.17, "H145": 0.04, "H146": 0.05, "mean of all atoms": 0.04}, "gap_eV": {"r²SCAN+rVV10": 0.7, "HSE06-D3(BJ)": 1.09}, "dipole_e_Å": -0.22}, {"state": "the surface after the step", "is": "a minimum", "bonded_neighbours_Å": {"Si11": "Si27 2.32, Ge23 2.35, Ge12 2.43", "Ge12": "Si11 2.43, Si28 2.46, Si24 2.47"}, "loewdin_charges_e": {"Si11": 0.28, "Ge12": -0.16, "mean of all atoms": 0.04}, "gap_eV": {"r²SCAN+rVV10": 0.7, "HSE06-D3(BJ)": 1.08}, "band_edges_from_the_vacuum_eV": {"r²SCAN+rVV10": {"highest_filled": -5.33, "lowest_empty": -4.63}, "HSE06-D3(BJ)": {"highest_filled": -5.48, "lowest_empty": -4.4}}, "dipole_e_Å": -0.25}, {"state": "the leaving gas", "is": "a molecule of H₂", "lengths_Å": {"H145–H146": 0.74}, "stiff_vibrations_per_cm": [4429], "bonded_neighbours_Å": {"H145": "H146 0.74", "H146": "H145 0.74"}, "loewdin_charges_e": {"H145": 0.04, "H146": 0.04, "mean of all atoms": 0.04}, "homo_lumo_gap_eV": {"r²SCAN+rVV10": 10.91, "HSE06-D3(BJ)": 11.49}}]}, "structures": {"about": "Positions in Å of the reacting groups and the atoms that hold them, with the vacuum along +z. The slab is periodic in its plane, so two bonded atoms may be printed a cell apart. The minima and saddles are r²SCAN+rVV10's.", "the path's start": "Si11 8.02 7.75 15.15; Ge12 11.34 7.68 15.58; Ge23 7.79 5.69 13.99; Si24 11.43 5.83 13.94; Si27 7.84 9.73 13.94; Si28 11.44 9.52 13.93; H145 7.37 7.77 16.50; H146 9.55 7.71 15.67", "the saddle": "Si11 8.49 7.73 14.86; Ge12 11.01 7.69 15.51; Ge23 7.81 5.63 13.98; Si24 11.41 5.82 13.95; Si27 7.86 9.78 13.93; Si28 11.42 9.52 13.93; H145 8.08 7.77 16.44; H146 9.13 7.75 16.40", "the path's end": "Si11 8.71 7.74 14.73; Ge12 11.00 7.69 15.56; Ge23 7.78 5.70 14.02; Si24 11.44 5.85 13.97; Si27 7.83 9.73 13.96; Si28 11.44 9.50 13.95; H145 7.08 7.79 17.16; H146 7.77 7.84 17.46"}, "notes_on_the_results": {"doubts": ["As relaxed, the path's start differs from the surface as it was built and described: it has lost 1 Si–Ge bond.", "The path's start lies 0.84 eV above the surface before the step. No path up to it was converged, so a higher saddle may lie there.", "By the path's start, Si11–Ge12 parted too. The equation doesn't show that, and the energies include it."]}, "run_times": ["relaxations with the learned potential PET-MAD and D3(BJ) (146 atoms): 98 s on 8 vCPUs (AMD EPYC).", "r²SCAN+rVV10 relaxation in our DFT code, with the learned potential PET-MAD choosing the steps, 6 runs (144 to 146 atoms): 62 to 187 s each on 16 vCPUs (AMD EPYC, Intel Xeon).", "r²SCAN+rVV10 single point in our DFT code, with a search for lower electronic states, 10 runs (144 to 146 atoms): 149 to 453 s each on 16 vCPUs (AMD EPYC, Intel Xeon).", "search for the step's paths with the learned potential PET-MAD and D3(BJ) (146 atoms): 1,230 s on 16 vCPUs (Intel Xeon).", "r²SCAN+rVV10 search for saddles and their ends in our DFT code, with the learned potential PET-MAD choosing the steps (146 atoms): 2,325 s on 16 vCPUs (AMD EPYC).", "r²SCAN+rVV10 relaxation of a molecule in our DFT code, with the learned potential PET-MAD choosing the steps (2 atoms): 146 s on 8 vCPUs (Intel Xeon).", "r²SCAN+rVV10 single point of a molecule in our DFT code, with a search for lower electronic states (2 atoms): 63 s on 8 vCPUs (Intel Xeon).", "rev-vdW-DF2 single point of a molecule in our DFT code, with a search for lower electronic states (2 atoms): 74 s on 8 vCPUs (Intel Xeon).", "RPBE single point of a molecule in our DFT code, with a search for lower electronic states (2 atoms): 46 s on 8 vCPUs (Intel Xeon).", "HSE06-D3(BJ) single point of a molecule in our DFT code, with a search for lower electronic states (2 atoms): 31 s on 8 vCPUs (Intel Xeon).", "rev-vdW-DF2 single point in our DFT code, with a search for lower electronic states (146 atoms): 107 s on 16 vCPUs (AMD EPYC).", "RPBE single point in our DFT code, with a search for lower electronic states (146 atoms): 71 s on 16 vCPUs (AMD EPYC).", "HSE06-D3(BJ) single point in our DFT code, with a search for lower electronic states (146 atoms): 23 s on one H200.", "rev-vdW-DF2 single points on 3 structures in our DFT code, with a search for lower electronic states (146 atoms): 235 s on 16 vCPUs (AMD EPYC).", "RPBE single points on 3 structures in our DFT code, with a search for lower electronic states (146 atoms): 275 s on 16 vCPUs (Intel Xeon).", "HSE06-D3(BJ) single points on 3 structures in our DFT code, with a search for lower electronic states (146 atoms): 6,559 s on 16 vCPUs (Intel Xeon).", "r²SCAN+rVV10 force constants by finite differences in our DFT code, 4 runs (144 to 146 atoms): 510 to 1,317 s each on 16 vCPUs (AMD EPYC, Intel Xeon).", "r²SCAN+rVV10 force constants by finite differences in our DFT code (2 atoms): 114 s on 8 vCPUs (Intel Xeon)."]}